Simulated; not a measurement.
{"formula": "CsCdScF6", "space_group": "Imma", "property": "band gap", "method": {"name": "HSE06, without phonons or spin–orbit coupling, but for the values that name the coupling", "program": "dft"}, "notes": ["Coordinates of k are in the reciprocal axes of the conventional cell."], "values": {"band_gap_eV": 6.63, "gap_type": "indirect", "valence_top_at": "zone-boundary point k = (0, 0, 1)", "conduction_bottom_at": "Γ", "least_direct_gap_eV": 6.71, "least_direct_gap_at": "Γ", "band_gap_with_spin_orbit_eV": 6.62}, "structure": {"cell": {"a": 7.732, "b": 7.875, "c": 10.976}, "sites": [["Cs", "4e", 0, 0.25, 0.6233], ["Cd", "4c", 0.25, 0.25, 0.25], ["Sc", "4a", 0, 0, 0], ["F", "4e", 0, 0.25, 0.3423], ["F", "4e", 0, 0.25, 0.9583], ["F", "16j", 0.1844, 0.0327, 0.1256]], "relaxed_in": "r²SCAN", "starting_structure": "a calculated one from the Alexandria database"}, "ground_state": {"method": "r²SCAN", "program": "dft", "energy_above_hull_meV_per_atom": 20, "band_gap_eV": 5.32, "magnetic_order": "none"}, "notes_on_the_results": {"notes": ["The gap with spin–orbit coupling is HSE06's, less the 0.01 eV that the coupling takes from the gap in r²SCAN on this structure."], "on_the_method": {"known_error": "In our tests on 19 halides to which it gave over 6 eV, HSE06 was 2 eV narrower than the measured gap on average."}}, "run_times": {"this_property": ["HSE06 single point with band energies (18 atoms, 16 k-points, bands at 3 k-points): 14 s on 16 vCPUs (Intel Xeon).", "r²SCAN+SOC single point with band energies (18 atoms, 3×3×3 k-mesh, with a search for the band edges over many further k-points): 19 s on 16 vCPUs (Intel Xeon).", "Together these used 8.8 vCPU-minutes.", "Of these, the runs added for a study of the band edges with spin–orbit coupling (methods run: r²SCAN+SOC) used 5.1 vCPU-minutes.", "A calculation may also rest on runs that weren't added for it."]}}